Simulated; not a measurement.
{"formula": "TaCo2", "space_group": "Fd-3m", "property": "surface energy and work function", "of": {"face": "(1 1 1)", "terminations": ["Ta, with Co at 0.49 Å beneath it as cut", "3 Co, with Ta at 1.46 Å beneath it as cut"]}, "method": {"name": "r²SCAN on a slab", "program": "dft", "known_error": "In our r²SCAN tests on four faces of Fe and Ni, work functions were 0.25 to 1.0 eV too low, and Fe's mean surface energy matched measurement; other magnets' are untested."}, "notes": ["The slab was started in the crystal's magnetic order, and no other was tried at the face.", "The surface stress is rough: in our test on one face of a metal, it went from 0.8 to 1.9 N/m with the mesh and the thickness.", "The moments are sizes, for each element's outermost atoms, however deep those lie. Each is within a sphere whose radius is about 0.4 of its atom's shortest bond, so a change in that bond at the face changes the value by that alone.", "The cut breaks 45.6 Ta–Co (2.80 Å), 15.2 Co–Co (2.39 Å) and 5.1 Ta–Ta (2.92 Å) bonds per nm², for the two new faces together.", "The slab's two sides differ, so its energy and stress are their means, and any pair of numbers is in the order of the terminations.", "The slab is bare and stoichiometric. A learned potential (PET-OMat) chose its cut and starting positions, from which r²SCAN relaxed it, with its middle held. A reconstruction may have been missed, and no other thickness was tried.", "The values leave out spin–orbit coupling.", "The remaining notes are on the crystal's structure and ground state.", "A real form can lie above another if it is made at high pressure or temperature. DFT can also misrank two forms, as r²SCAN puts rutile above anatase, and hcp Co above bcc.", "r²SCAN puts the magnetic metals Cr, Fe and Co too low in energy beside many of their compounds, so one that has been made can seem unstable, most of all where that element is among its competing phases.", "r²SCAN can give a metal moments that are too large, or that the real one lacks, and can choose the wrong order."], "caution": "The crystal's structure or ground state is in some doubt; see the notes after the results.", "values": {"mean_surface_energy_J_per_m2": 2.98, "work_function_eV": [4.42, 5.03], "mean_tensile_surface_stress_averaged_over_directions_N_per_m": 3.4, "outer_atoms_move_out_from_slab_middle_A": [{"Ta": -0.34}, {"Co": -0.07}], "moment_within_spheres_of_topmost_atoms_μB": [{"Co": 1.52}, {"Co": 1.69}], "their_moment_within_spheres_in_the_crystal_μB": [{"Co": 1.52}, {"Co": 1.52}]}, "structure": {"origin_choice": 2, "cell": {"a": 6.754}, "sites": [["Ta", "8a", 0.125, 0.125, 0.125], ["Co", "16d", 0.5, 0.5, 0.5]], "relaxed_in": "r²SCAN", "starting_structure": "a measured one from the Crystallography Open Database", "slab": {"atoms": 18, "thickness_A": 11.7, "surface_cell": {"a": 4.78, "b": 4.78, "gamma": 120.0}}}, "ground_state": {"method": "r²SCAN", "program": "dft", "energy_above_hull_meV_per_atom": 34, "magnetic_order": "ferromagnetic"}, "notes_on_the_results": {"notes": ["The remaining notes are on the crystal's structure and ground state.", "Another structure of this formula, one built by analogy in space group I4/mmm, lies 12 meV per atom below the crystal."]}, "run_times": {"this_property": ["The learned potential PET-OMat, first guess at the structure, which DFT may not use (6 atoms): 10 s on 4 vCPUs (AMD EPYC).", "The learned potential PET-OMat, screening and relaxations of candidate slabs, 3 runs (at most 96 atoms): from 33 s (1 face) to 2.6 min (7 faces) on 16 vCPUs, summing to 3.8 min.", "r²SCAN relaxation in a fixed cell, 6 runs (spin-polarised, cell with vacuum): from 3.2 min (18 atoms, 64 k-points, 6 steps) to 3.1 h (60 atoms, 24 k-points, 10 steps) on 16 vCPUs, summing to 6.9 h.", "r²SCAN single point, 5 runs (spin-polarised): from 4.0 min (12 atoms, 1,280 k-points) to 24 min (48 atoms, 64 k-points, cell with vacuum) on 16 vCPUs, summing to 53 min.", "r²SCAN single point, 2 runs (6 atoms, spin-polarised): 3.6 min (2,448 k-points) and 4.0 min (2,880 k-points) on 4 vCPUs (AMD EPYC).", "r²SCAN single point, 4 runs (spin-polarised): from 7.2 min (6 atoms, 2,688 k-points) to 44 min (30 atoms, 96 k-points, cell with vacuum) on 32 vCPUs, summing to 1.9 h.", "r²SCAN single point, with its SCF unconverged, 3 runs (spin-polarised): from 12 min (6 atoms, 2,688 k-points) to 41 min (30 atoms, 96 k-points, cell with vacuum) on 16 vCPUs (Intel Xeon), summing to 93 min.", "r²SCAN single point, with its SCF unconverged (60 atoms, 48 k-points, spin-polarised, cell with vacuum): 39 min on 32 vCPUs (AMD EPYC).", "r²SCAN single point, out of memory (60 atoms, 48 k-points, spin-polarised, cell with vacuum): 2 s on 32 vCPUs (Intel Xeon).", "Together these used 232 vCPU-hours.", "These runs were for 6 cuts of its faces together."]}}